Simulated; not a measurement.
{"formula": "MoFe4Cu", "space_group": "F-43m", "property": "magnetic moments under pressure", "method": {"name": "r²SCAN, from cells of slightly less and more volume with the shape and atoms relaxed, at 0 K", "program": "dft", "known_error": "In our tests of r²SCAN on three strongly magnetic metals, the net moment's fall with pressure was within 12% of the measured one in two of them, but three times too small in YFe₂, and in 29 crystals whose d ln m/d ln V was 1 or more, another meta-GGA found no magnetic order in half, and typically differed by a factor of two in the rest."}, "notes": ["The remaining notes are on the crystal's structure and ground state.", "r²SCAN puts the magnetic metals Cr, Fe and Co too low in energy beside many of their compounds, so one that has been made can seem unstable, most of all where that element is among its competing phases.", "r²SCAN can give a metal moments that are too large, or that the real one lacks, and can choose the wrong order."], "structure": {"cell": {"a": 6.648}, "sites": [["Mo", "4a", 0, 0, 0], ["Fe", "16e", 0.6245, 0.6245, 0.6245], ["Cu", "4c", 0.25, 0.25, 0.25]], "relaxed_in": "r²SCAN", "starting_structure": "a calculated one from the Alexandria database"}, "values": {"log_moment_slope_with_log_volume": 1.54, "hydrostatic_bulk_modulus_GPa": 170}, "ground_state": {"method": "r²SCAN", "program": "dft", "energy_above_hull_meV_per_atom": 219, "magnetic_order": "ferrimagnetic"}, "notes_on_the_results": {"notes": ["With 2% less and more volume (steps of 0.02 in ln V), and the shape and atoms relaxed, in the same magnetic order, the pressure changes by +3.65 and −3.14 GPa, which is a bulk modulus of 170 GPa.", "The integral of the spin density's size, which is 1.89 μB per atom, changes by −2.93% when squeezed and by +3.22% when stretched, so d ln m/d ln V is 1.54. The net moment changes by −0.057 and +0.077 μB per formula unit."]}, "run_times": {"this_property": ["r²SCAN relaxation in a fixed cell, 3 runs (6 atoms, 11×11×11 k-mesh, spin-polarised): from 11 s (1 step) to 23 s (2 steps) on 16 vCPUs (Intel Xeon), summing to 52 s."]}}